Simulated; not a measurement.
{"material": "amorphous SiO₂/largely crystalline HfO₂ with an oxide layer of 50% Mg and 50% U", "family": "dipole layers between amorphous silica and largely crystalline hafnia", "design": {"dopant": "U", "codopant": "Mg", "share": 50}, "added_cations_1e14_per_cm2": {"Mg": 3.63, "U": 3.63}, "method": "Learned potentials made this structure. NEP89 quenched the two films, and PET-MAD relaxed them, and then, with every mass set to 25 u, melted the middle of the stack at 5000 K, held it at 3200 K for 4.5 ps, cooled it to 1400 K in 9 ps and then to 100 K, and relaxed it. r²SCAN at 500 eV (PAW, Γ point, dipole correction) then relaxed it for up to 12 steps, towards 0.12 eV/Å. Atoms tagged 0 stayed where the potentials put them, and those tagged 2 moved as one body. The undoped stacks' and crystalline oxides' values were calculated beforehand in the DFT code, with the same PAW files. A threshold shift is the vacuum step of a blank, which is the same stack with a layer of HfO₂, less this stack's.", "check_against_measurements": "This method missed its check: for six elements, differences between mean shifts were 0.32 V off, where 0.25 was allowed and predicting no change gives 0.44. That supports a large change's direction, and not its size. The other quantities are unchecked. No measured shift was compared for U.", "limits": "There is no silicon channel, gate metal or fixed charge, and the layer was put at the interface by hand. The potentials have no explicit long-range electrostatics. PET-MAD's energies favour large dipoles more than r²SCAN's do, so it probably exaggerates differences between layers. The slab's free faces can set its gap. The melt's height is fixed by an assumed volume for each oxide, which the added thickness mostly repeats.", "note": "This is one small glass. Its step scatters from glass to glass by 0.6 to 1.2 V, depending on the layer, so only the mean of many is a prediction. A state's shares are as the DFT code divides it among the atoms, and another division would give other shares.", "zero_of_the_shifts": "The blank only adds HfO₂ to HfO₂, which should shift nothing, yet its vacuum step lies 0.26 ± 0.05 V from that of the stack with no layer, for an unknown cause. So the zero of these shifts is unsure by about that much, and those from the blank were mostly more negative than the measured ones.", "threshold_shift_of_all_cells_V": {"mean": -0.366, "standard_error": 0.068, "cells": 126, "mean_from_the_stack_with_no_layer": -0.092}, "r2SCAN": {"vacuum_step_hafnia_less_silica_eV": -2.346, "slab_gap_eV": 0.455, "highest_filled_state_shares": {"O": 0.94, "Si": 0.05, "Hf": 0.0, "U": 0.0, "Mg": 0.01}, "lowest_empty_state_shares": {"O": 0.1, "Si": 0.0, "Hf": 0.0, "U": 0.9, "Mg": 0.0}, "threshold_shift_V": 1.43, "largest_force_left_eV_per_angstrom": 0.103, "dopants": {"Mg": {"effective_coordination_number": 3.68, "oxygen_bond_angstrom": 1.993, "share_of_its_oxygens_on_Si": 0.85, "share_of_its_oxygens_on_Hf": 0.31}, "U": {"effective_coordination_number": 4.84, "oxygen_bond_angstrom": 2.035, "share_of_its_oxygens_on_Si": 0.25, "share_of_its_oxygens_on_Hf": 0.65}}, "Si_O_Si_bridges": 37, "oxygens_on_one_Si": 22, "O_O_bonds": 0}, "structure_from_the_learned_potentials": {"cell_angstrom": [10.5, 10.5, 30.0], "elements": "O O O O O O O O O O Si O O Si O Si O Si Si Si O O Si O Si Si O O O O O O O O O Si Si Si Si O O O O Si Si Si Si O O O O O O Si O Si Si Si O Si Si O O O Si O O O O O O O O O Hf O O Hf O O O O Hf Hf O Hf Hf O O O O O O O Hf Hf Hf O O O Hf O O O O Hf O O O O O Hf Hf O O O O Hf O O O Hf Hf O O Hf Hf O O O Hf O Hf O O Hf Hf O Hf O Hf O O O U O Mg Mg O O O O Mg O O O U Mg U O O O O O O O U O", "tags": "111111010110011001101100110001111110100000001100101011010100010101000000212212122222111121121111122112211112221212222211212122112222211111212211111111111111111111111111", "positions_angstrom": [[0.969, 6.233, 16.314], [3.06, 2.553, 11.078], [7.474, 10.228, 12.807], [1.458, 0.38, 9.979], [9.951, 4.973, 11.217], [1.894, 7.979, 18.324], [4.453, 9.65, 7.035], [9.57, 9.121, 13.818], [8.537, 1.467, 6.586], [8.427, 7.102, 10.828], [0.278, 5.084, 12.594], [7.376, 3.233, 5.273], [0.946, 4.693, 7.275], [4.883, 2.423, 14.358], [5.794, 0.175, 10.876], [6.876, 3.673, 9.196], [5.668, 2.308, 6.798], [5.955, 0.186, 12.463], [1.743, 1.864, 10.533], [7.638, 4.477, 6.314], [7.531, 4.67, 10.252], [6.966, 2.119, 9.663], [7.037, 1.801, 6.058], [3.736, 7.984, 9.094], [1.427, 9.365, 17.588], [10.406, 10.266, 9.832], [4.227, 7.091, 6.687], [0.634, 2.072, 6.866], [2.06, 8.692, 7.168], [4.278, 5.651, 18.724], [1.781, 8.354, 14.561], [1.839, 5.096, 12.19], [5.705, 2.784, 15.722], [10.322, 6.349, 13.516], [4.444, 6.893, 13.482], [10.15, 5.696, 7.299], [8.686, 10.486, 13.871], [1.544, 3.213, 7.604], [5.978, 0.838, 9.445], [6.539, 0.26, 5.681], [0.088, 8.867, 9.0], [5.784, 6.479, 8.664], [7.687, 3.846, 7.812], [4.573, 2.698, 7.924], [5.49, 7.853, 12.68], [4.732, 6.907, 9.87], [0.469, 8.68, 7.418], [9.09, 5.178, 6.173], [3.947, 5.704, 10.617], [5.279, 3.87, 8.839], [5.521, 7.677, 11.072], [10.352, 9.984, 6.643], [5.678, 1.601, 13.206], [0.183, 2.199, 13.185], [9.738, 0.863, 8.773], [0.305, 4.932, 17.127], [5.798, 6.813, 7.056], [8.829, 5.706, 10.278], [4.536, 1.378, 8.88], [9.944, 0.983, 7.173], [3.575, 8.362, 7.505], [9.598, 9.973, 11.141], [6.461, 5.6, 6.227], [6.845, 7.651, 13.513], [6.073, 9.755, 6.898], [3.736, 1.36, 14.913], [9.519, 5.755, 8.792], [6.605, 8.215, 6.746], [3.15, 3.108, 7.263], [6.627, 10.364, 8.314], [1.504, 2.949, 9.192], [10.481, 7.232, 6.901], [4.675, 1.436, 22.91], [9.276, 4.989, 17.518], [1.173, 8.157, 24.299], [1.17, 9.411, 22.716], [8.107, 0.061, 15.387], [6.422, 5.573, 23.199], [2.461, 10.286, 12.611], [1.175, 6.686, 22.911], [6.421, 4.198, 24.669], [8.169, 9.413, 22.716], [9.922, 5.574, 23.199], [4.675, 2.906, 24.301], [8.317, 2.738, 20.173], [2.766, 1.48, 19.108], [8.355, 0.815, 20.176], [4.256, 0.081, 18.864], [8.172, 6.688, 22.909], [4.933, 9.588, 15.435], [2.928, 5.494, 21.075], [1.176, 4.16, 22.719], [6.267, 5.376, 21.11], [6.474, 0.288, 21.014], [2.268, 2.888, 15.601], [1.379, 9.094, 20.662], [2.774, 6.308, 17.46], [2.924, 1.758, 24.727], [2.922, 4.199, 24.677], [8.925, 7.38, 16.296], [7.998, 4.604, 20.426], [9.918, 1.759, 24.726], [2.924, 7.009, 24.727], [9.891, 5.161, 21.03], [8.067, 6.574, 19.475], [7.756, 6.244, 17.484], [0.066, 9.293, 16.725], [6.422, 9.449, 24.674], [8.173, 1.441, 22.9], [4.673, 6.688, 22.908], [1.246, 5.051, 18.51], [9.92, 0.323, 23.2], [4.652, 6.585, 20.517], [6.421, 7.007, 24.726], [9.922, 7.009, 24.725], [4.679, 9.412, 22.714], [4.67, 4.161, 22.718], [2.922, 0.323, 23.199], [1.349, 10.33, 18.917], [2.334, 1.888, 17.245], [1.172, 1.436, 22.916], [1.269, 4.532, 20.538], [4.674, 8.157, 24.299], [9.966, 0.207, 21.099], [2.923, 9.45, 24.668], [8.173, 2.907, 24.295], [4.782, 9.631, 20.607], [4.087, 7.311, 16.42], [8.173, 4.165, 22.713], [6.427, 1.756, 24.724], [8.172, 8.158, 24.3], [9.921, 4.201, 24.67], [6.425, 0.321, 23.198], [4.91, 8.172, 18.996], [0.594, 3.669, 16.216], [10.402, 7.624, 14.977], [8.242, 8.036, 20.848], [2.937, 0.202, 21.049], [1.173, 2.909, 24.303], [6.515, 0.043, 17.575], [2.924, 5.571, 23.204], [9.918, 9.45, 24.671], [10.256, 7.987, 20.773], [3.943, 3.673, 13.95], [5.262, 4.006, 17.447], [3.354, 4.488, 16.527], [5.694, 7.021, 15.11], [2.575, 4.351, 10.474], [8.147, 9.289, 19.34], [3.193, 8.122, 20.832], [6.732, 8.092, 16.994], [0.544, 2.096, 11.625], [3.672, 5.292, 12.758], [6.232, 5.499, 16.311], [1.675, 2.714, 20.17], [1.295, 1.635, 14.261], [2.755, 10.039, 14.36], [8.62, 8.523, 11.991], [4.863, 9.178, 17.267], [4.424, 2.798, 18.72], [2.644, 9.816, 16.589], [10.472, 3.767, 13.514], [9.334, 1.396, 13.524], [4.979, 9.454, 12.916], [8.984, 0.847, 18.198], [6.141, 8.003, 21.069], [8.316, 9.754, 17.238], [6.916, 4.451, 18.559]]}, "structure_after_r2SCAN": {"cell_angstrom": [10.5, 10.5, 30.0], "elements": "O O O O O O O O O O Si O O Si O Si O Si Si Si O O Si O Si Si O O O O O O O O O Si Si Si Si O O O O Si Si Si Si O O O O O O Si O Si Si Si O Si Si O O O Si O O O O O O O O O Hf O O Hf O O O O Hf Hf O Hf Hf O O O O O O O Hf Hf Hf O O O Hf O O O O Hf O O O O O Hf Hf O O O O Hf O O O Hf Hf O O Hf Hf O O O Hf O Hf O O Hf Hf O Hf O Hf O O O U O Mg Mg O O O O Mg O O O U Mg U O O O O O O O U O", "tags": "111111010110011001101100110001111110100000001100101011010100010101000000212212122222111121121111122112211112221212222211212122112222211111212211111111111111111111111111", "positions_angstrom": [[1.042, 6.438, 16.237], [3.11, 2.511, 11.053], [7.469, 10.411, 12.796], [1.473, 0.376, 9.961], [9.876, 4.926, 11.276], [2.002, 8.234, 18.214], [4.453, 9.65, 7.035], [9.564, 9.237, 13.748], [8.537, 1.467, 6.586], [8.444, 7.1, 10.843], [0.356, 5.146, 12.523], [7.376, 3.233, 5.273], [0.946, 4.693, 7.275], [4.885, 2.644, 14.24], [5.798, 0.175, 10.87], [6.876, 3.673, 9.196], [5.668, 2.308, 6.798], [5.957, 0.353, 12.438], [1.778, 1.862, 10.494], [7.638, 4.477, 6.314], [7.514, 4.684, 10.252], [6.962, 2.122, 9.678], [7.037, 1.801, 6.058], [3.736, 7.984, 9.094], [1.515, 9.614, 17.489], [10.418, 10.273, 9.814], [4.227, 7.091, 6.687], [0.634, 2.072, 6.866], [2.06, 8.692, 7.168], [4.359, 5.936, 18.603], [1.808, 8.561, 14.484], [1.872, 5.222, 12.003], [5.716, 3.08, 15.571], [10.422, 6.407, 13.469], [4.428, 7.089, 13.433], [10.15, 5.696, 7.299], [8.726, 10.626, 13.798], [1.544, 3.213, 7.604], [5.978, 0.838, 9.445], [6.539, 0.26, 5.681], [0.088, 8.867, 9.0], [5.784, 6.479, 8.664], [7.687, 3.846, 7.812], [4.573, 2.698, 7.924], [5.467, 8.034, 12.614], [4.766, 6.955, 9.857], [0.469, 8.68, 7.418], [9.09, 5.178, 6.173], [4.061, 5.732, 10.641], [5.279, 3.87, 8.839], [5.514, 7.827, 11.023], [10.352, 9.984, 6.643], [5.673, 1.811, 13.087], [0.282, 2.254, 13.153], [9.738, 0.863, 8.773], [0.398, 5.168, 17.115], [5.798, 6.813, 7.056], [8.822, 5.7, 10.277], [4.536, 1.378, 8.88], [9.944, 0.983, 7.173], [3.575, 8.362, 7.505], [9.614, 10.019, 11.138], [6.461, 5.6, 6.227], [6.841, 7.838, 13.418], [6.073, 9.755, 6.898], [3.79, 1.556, 14.827], [9.519, 5.755, 8.792], [6.605, 8.215, 6.746], [3.15, 3.108, 7.263], [6.627, 10.364, 8.314], [1.504, 2.949, 9.192], [10.481, 7.232, 6.901], [4.777, 1.753, 22.814], [9.384, 5.236, 17.58], [1.275, 8.474, 24.204], [1.272, 9.728, 22.621], [8.188, 0.243, 15.33], [6.524, 5.89, 23.103], [2.412, 10.362, 12.521], [1.277, 7.003, 22.816], [6.523, 4.515, 24.574], [8.271, 9.73, 22.621], [10.024, 5.892, 23.104], [4.777, 3.223, 24.205], [8.412, 3.042, 20.015], [2.861, 1.766, 19.004], [8.445, 1.116, 20.114], [4.385, 0.376, 18.762], [8.274, 7.006, 22.814], [5.122, 9.89, 15.392], [3.031, 5.791, 20.974], [1.278, 4.477, 22.624], [6.377, 5.692, 21.014], [6.56, 0.606, 20.926], [2.281, 3.114, 15.472], [1.492, 9.39, 20.58], [2.862, 6.58, 17.331], [3.026, 2.075, 24.631], [3.024, 4.516, 24.582], [8.999, 7.549, 16.178], [8.114, 4.893, 20.346], [10.02, 2.076, 24.631], [3.026, 7.327, 24.632], [9.998, 5.464, 20.932], [8.153, 6.865, 19.392], [7.854, 6.489, 17.413], [0.131, 9.496, 16.669], [6.524, 9.767, 24.579], [8.275, 1.758, 22.805], [4.775, 7.005, 22.812], [1.385, 5.334, 18.449], [10.022, 0.64, 23.104], [4.746, 6.861, 20.416], [6.523, 7.324, 24.631], [10.024, 7.326, 24.63], [4.781, 9.729, 22.619], [4.772, 4.478, 22.623], [3.024, 0.641, 23.104], [1.464, 10.602, 18.801], [2.487, 2.161, 17.128], [1.274, 1.753, 22.821], [1.379, 4.812, 20.467], [4.776, 8.474, 24.203], [10.07, 0.556, 21.006], [3.025, 9.767, 24.573], [8.275, 3.224, 24.2], [4.887, 9.921, 20.527], [4.187, 7.605, 16.313], [8.275, 4.482, 22.618], [6.529, 2.073, 24.628], [8.274, 8.475, 24.205], [10.023, 4.518, 24.575], [6.527, 0.638, 23.103], [4.993, 8.464, 18.909], [0.658, 3.875, 16.235], [10.464, 7.762, 14.848], [8.326, 8.311, 20.775], [3.036, 0.51, 20.942], [1.275, 3.226, 24.208], [6.643, 0.348, 17.462], [3.026, 5.888, 23.108], [10.02, 9.768, 24.576], [10.344, 8.318, 20.696], [3.871, 3.849, 13.842], [5.325, 4.275, 17.351], [3.444, 4.728, 16.42], [5.724, 7.201, 15.002], [2.738, 4.32, 10.412], [8.23, 9.615, 19.313], [3.289, 8.421, 20.754], [6.88, 8.379, 17.022], [0.595, 2.12, 11.601], [3.667, 5.501, 12.655], [6.31, 5.749, 16.238], [1.778, 3.002, 20.067], [1.349, 1.634, 14.261], [2.824, 10.228, 14.251], [8.581, 8.593, 11.913], [4.971, 9.486, 17.19], [4.531, 3.088, 18.662], [2.72, 10.066, 16.469], [10.785, 3.833, 13.538], [9.383, 1.544, 13.484], [4.951, 9.638, 12.929], [9.109, 1.092, 18.11], [6.226, 8.311, 20.981], [8.431, 10.005, 17.196], [6.947, 4.733, 18.485]]}, "run_times": ["melt and quench of 2 cells with the learned potential PET-MAD, 64 runs (168 atoms): 2,465 to 4,937 s each on 4 vCPUs (AMD EPYC, Intel Xeon).", "r²SCAN relaxation, 128 runs (168 atoms): 427 to 2,432 s each on 16 vCPUs (AMD EPYC, Intel Xeon).", "HSE06 single point, 4 runs (168 atoms): 837 to 1,033 s each on 16 vCPUs (AMD EPYC)."]}